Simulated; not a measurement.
{"formula": "CdAl4P4Se", "space_group": "R3m", "property": "second-order optical susceptibility", "method": {"name": "r²SCAN perturbation theory to third order, for the electrons at low frequency with the ions held", "program": "The DFT code, with our own scripts for the figures over directions", "known_error": "In our tests on 17 crystals with gaps over 1.5 eV in r²SCAN, a main entry was typically 15% from the one measured with infrared light and at worst 3 times it, in NaNO₂, and small entries were far rougher."}, "notes": ["The response has local fields but no excitons, and keeps r²SCAN's own gap, which is about 2.1 eV on its k-mesh, though a mesh can miss the band edges.", "d is half of χ⁽²⁾, in Voigt's notation with x along a and z along c. Symmetry, and Kleinman's at low frequency, gives the entries that aren't listed, and all change sign in the inverted crystal.", "A powder's d is Kurtz and Perry's root mean square over orientations, which ignores phase matching. The largest d is a size, without its sign.", "Miller's ratio is the powder's d over the cube of the mean linear susceptibility.", "The remaining notes are on the crystal's structure and ground state.", "The gap in r²SCAN is typically 20 to 30% too narrow, by our tests."], "structure": {"cell": {"a": 3.923, "c": 49.153}, "sites": [["Cd", "3a", 0, 0, 0], ["Al", "3a", 0, 0, 0.1938], ["Al", "3a", 0, 0, 0.3992], ["Al", "3a", 0, 0, 0.5909], ["Al", "3a", 0, 0, 0.7965], ["P", "3a", 0, 0, 0.0507], ["P", "3a", 0, 0, 0.2423], ["P", "3a", 0, 0, 0.4477], ["P", "3a", 0, 0, 0.845], ["Se", "3a", 0, 0, 0.6396]], "relaxed_in": "r²SCAN", "starting_structure": "a calculated one, made by putting other elements into a structure from the Materials Project or the Crystallography Open Database and relaxing it with the learned potential PET-OMat"}, "values": {"powder_d_pm_per_V": 16.4, "largest_d_with_pump_and_harmonic_polarised_alike_pm_per_V": 25.4, "light_polarised_for_that_d": "along c", "d_pm_per_V": {"d33": 25.4, "d22": -14.8, "d31": -11.0}, "refractive_indices_for_light_polarised": {"across c": 2.661, "along c": 2.73}, "miller_ratio_pm_per_V": 0.069}, "ground_state": {"method": "r²SCAN", "program": "dft", "energy_above_hull_meV_per_atom": 32, "magnetic_order": "none"}, "run_times": {"this_property": ["r²SCAN DFPT Raman tensors and χ⁽²⁾ with their ground state (10 atoms, 49 k-points, 392-point k-mesh for the density and further k-points of its own for the field's response): 2.2 min on 16 vCPUs (AMD EPYC)."]}}